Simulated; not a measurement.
{"formula": "Nd12Re5C15", "space_group": "P-62m", "property": "electric field gradients and quadrupole couplings", "method": {"name": "r²SCAN", "program": "our DFT code", "known_error": "In our tests on 74 crystals, 83 quadrupole couplings of various elements lay typically 10% from the measured ones, and within 25% four times in five, though small ones can be far off."}, "notes": ["The gradients are for atoms at rest. Vzz is the tensor's principal value of largest size. A coupling is the size of eQVzz/h, for the isotope's tabulated quadrupole moment Q (Stone, IAEA, INDC(NDS)-0833, 2021). A site's number counts its element's sites in the structure's order. The gradients are calculated with harder PAW data than usual, which can change the gradients at elements other than Re by about a tenth.", "Spin–orbit coupling is left out, which can move the gradients at and beside Re. In our tests it moved some heavy elements' by next to nothing, and Bi's in Bi₂Se₃ by over half.", "In our tests on five metals of lanthanides with 4f in the core, each relaxed in both codes, our DFT code's and VASP's gradients at atoms other than the lanthanide and Pt differed by up to a quarter, and small ones and their asymmetries by more.", "Any hyperfine field from the 4f moments of Nd is left out.", "The remaining notes are on the crystal's structure and ground state.", "Nd is calculated as trivalent, with its 4f electrons held in the core, so their moment and levels are left out. Its PAW file is pslibrary's, regenerated with an added f projector that was set by agreement with VASP.", "The ground state's values with spin–orbit coupling are our DFT code's without it, plus the changes that VASP finds in r²SCAN, since our DFT code can't add it with our PAW files that hold 4f electrons in the core."], "values": {"sites": {"Nd1": {"Vzz_1e21_V_per_m2": null}, "Nd2": {"Vzz_1e21_V_per_m2": null}, "Nd3": {"Vzz_1e21_V_per_m2": null}, "Re1": {"Vzz_1e21_V_per_m2": 59.0, "asymmetry": 0.0, "Vzz_axis": "along c", "isotope": "187Re", "quadrupole_coupling_size_MHz": 2769, "highest_NQR_line_MHz": 831}, "Re2": {"Vzz_1e21_V_per_m2": 73.6, "asymmetry": 0.28, "Vzz_axis": "along c", "isotope": "187Re", "quadrupole_coupling_size_MHz": 3455, "highest_NQR_line_MHz": 1020}, "C1": {"Vzz_1e21_V_per_m2": 2.81, "asymmetry": 0.57}, "C2": {"Vzz_1e21_V_per_m2": -2.99, "asymmetry": 0.42}, "C3": {"Vzz_1e21_V_per_m2": -4.58, "asymmetry": 0.46}, "C4": {"Vzz_1e21_V_per_m2": -3.46, "asymmetry": 0.6}}}, "structure": {"cell": {"a": 11.004, "c": 5.349}, "sites": [["Nd", "3f", 0.2057, 0, 0], ["Nd", "3f", 0.5777, 0, 0], ["Nd", "6k", 0.1867, 0.4573, 0.5], ["Re", "2c", "1/3", "2/3", 0], ["Re", "3g", 0.847, 0, 0.5], ["C", "3g", 0.2058, 0, 0.5], ["C", "3g", 0.5496, 0, 0.5], ["C", "3g", 0.6722, 0, 0.5], ["C", "6j", 0.1901, 0.4757, 0]], "relaxed_in": "r²SCAN", "starting_structure": "a calculated one from the Materials Project"}, "ground_state": {"method": "r²SCAN", "program": "our DFT code", "energy_above_hull_meV_per_atom": 0, "magnetic_order_without_4f_moments": "none"}, "notes_on_the_results": {"notes": ["In 10²¹ V/m², Vzz comes out as −13.0 (asymmetry 0.65) at Nd1, +8.37 (asymmetry 0.06) at Nd2 and +13.2 (asymmetry 0.11) at Nd3. That isn't given as a value, since the 4f electrons are frozen as a round shell, which leaves out their own gradient.", "By Löwdin's projections, Re1's d orbitals hold 5.60 electrons, and dxy + dx²−y² − (dxz + dyz)/2 − dz² is −0.23, with z along the axis of Vzz; Re2's d orbitals hold 5.79 electrons, and dxy + dx²−y² − (dxz + dyz)/2 − dz² is −0.26, with z along the axis of Vzz. These counts move charge from anions to cations, so they compare only between sites with like neighbours, and to about 0.03 electron. A positive imbalance makes Vzz more positive, but uneven p orbitals, which aren't counted, often outweigh it.", "At C1, C2, C3 and C4, a coarser mesh of k-points may change the gradient by up to a quarter, or by 0.04 × 10²¹ V/m² where it is small."]}, "run_times": {"this_property": ["Our DFT code, r²SCAN single point with electric field gradients, 2 runs (32 atoms, 800 eV cutoff): 61 s (128 k-points) and 1.8 min (250 k-points) on 16 vCPUs (AMD EPYC).", "Our DFT code, r²SCAN single point (32 atoms, 225 k-points): 30 s on 16 vCPUs (AMD EPYC).", "Together these used 53 vCPU-minutes."]}}